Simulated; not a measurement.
{"formula": "CaLa2Au8", "space_group": "C2/m", "property": "orbital make-up of the electronic states", "method": {"name": "r²SCAN, with Löwdin's projections of the states", "program": "our DFT code", "known_error": "In our tests on 61 crystals, our DFT code and VASP agreed within 0.05 eV on a centre and 1 point on a share nine times in ten, but another choice of orbitals often changes a share by 10 to 60% of itself, and typically moves a centre by 0.1 eV, or by 0.3 for an early metal's d and 0.7 for a metal's p."}, "notes": ["Our DFT code projects the states on free atoms' orbitals, made orthogonal by Löwdin's method, and our own script averages over energy, so counts and shares are approximate.", "A shell's centre is the mean energy of the middle 80% of its filled states, over all its element's atoms, and its marks are the means around their 10% and 90% points. Its count includes its share of the bonds, so a formally empty shell has one too.", "Energies are from the Fermi level, and states are counted down to −12 eV, or −17 for La 5d. A shell may have gaps between its marks, so its centre is a mean and needn't be a level. Weight in a distant band can pull a mark far out, and the centre too.", "Densities of states are of both spins, and are converged to about 5%, except beside narrow peaks and in dips. Those at the Fermi level are averaged over about 0.1 eV, so beside a steep edge they take in its tail.", "The empty d shell of Ca is projected on for the shares, and not for the counts.", "The d shells of Ca and La are wide enough to take in part of the neighbours' states, so their weight in the filled states and at the Fermi level can be too high.", "The f shell of La is empty in the free atom, so its count is mixed in from other states, and its weight in the filled states and at the Fermi level depends much on the projection.", "These states are calculated without spin–orbit coupling, which would split Au 5d."], "caution": "Some of these results are doubtful; see the notes after them.", "values": {"filled_shells": {"La 5d": {"electrons_per_atom": 2.3, "centre_eV": -3.28, "lower_mark_eV": -6.0, "upper_mark_eV": -0.4}, "La 4f": {"electrons_per_atom": 0.2, "centre_eV": -2.89, "lower_mark_eV": -5.5, "upper_mark_eV": -0.3}, "Au 5d": {"electrons_per_atom": 9.7, "centre_eV": -4.56, "lower_mark_eV": -5.9, "upper_mark_eV": -3.1}}, "states_at_the_fermi_level_per_eV_per_atom": 0.27, "mean_states_per_eV_per_atom_in_ranges_from_the_fermi_level": {"−1.5 to 0 eV": 0.29, "−0.3 to 0 eV": 0.25, "0 to 0.3 eV": 0.34, "0 to 1.5 eV": 0.5}, "shares_at_the_fermi_level_percent": {"La 5d": 35, "Au 5d": 11, "Ca 3d": 7, "La 4f": 4, "the rest": 43}, "states_at_the_fermi_level_per_eV_per_atom_of_its_element": {"Ca 3d": 0.2, "La 5d": 0.51, "La 4f": 0.059, "Au 5d": 0.04}}, "structure": {"cell": {"a": 7.948, "b": 15.456, "c": 5.257, "beta": 129.49}, "sites": [["Ca", "2a", 0, 0, 0], ["La", "4h", 0, 0.3156, 0.5], ["Au", "4g", 0, 0.1989, 0], ["Au", "4i", 0.4944, 0, 0.745], ["Au", "8j", 0.225, 0.1292, 0.7392]], "relaxed_in": "r²SCAN", "starting_structure": "a calculated one from the Alexandria database"}, "ground_state": {"method": "r²SCAN", "program": "our DFT code", "energy_above_hull_meV_per_atom": 33, "magnetic_order": "none"}, "notes_on_the_results": {"notes": ["Within 1.5 eV of the Fermi level the density of states, per eV and atom and averaged over about 0.1 eV, is highest (0.79) at +0.85 eV. It stays above half of that from +0.23 to +1.18 eV. Within 1.5 eV of the Fermi level it is lowest (0.23) at −1.30 eV.", "The rest of the states lies in shells that aren't named, such as most elements' outer s, or in no orbital, as between the atoms. At the Fermi level it is so large that the named shells are a poor description. Most metals' empty p shells aren't projected on, so their neighbours' counts and shares take in part of that weight."]}, "run_times": {"this_property": ["Our DFT code, r²SCAN single point with density of states, 2 runs (11 atoms, 7×7×7 k-mesh, 13×13×13 k-mesh for the density of states): 92 s to 1.8 min each on 16 vCPUs (AMD EPYC).", "Of these, the runs added for the analysis of the shells (methods run: r²SCAN) used 25 vCPU-minutes.", "Of these, the runs added for the analysis of the Fermi level (methods run: r²SCAN) used 28 vCPU-minutes.", "A calculation may also rest on runs that weren't added for it."]}}